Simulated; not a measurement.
{"formula": "Ag2CdSnS4", "space_group": "Pc", "property": "Seebeck coefficient against doping and temperature", "of": {"carriers": "electrons"}, "method": {"name": "Boltzmann equation at a constant relaxation time, on HSE06's bands with spin–orbit coupling, as our own script fitted them to its levels and r²SCAN's", "program": "The DFT code and BoltzTraP2 26.3.1", "known_error": "In our tests on 16 doped crystals with gaps under 1 eV in r²SCAN, it missed 66 measured coefficients by 20 μV/K in the median, and nine in ten by under 70. Our checks add no k-points between the lines that a note describes, so a value can occasionally be off by several times what they show, above all where many bands cross near an edge, as in a supercell."}, "notes": ["Each mass is that of one parabolic band with as many electrons and the same conductivity or Seebeck coefficient.", "The values without an axis are for grains of all orientations side by side. In so low a symmetry the axes are the conductivity's principal ones, which are found anew at each doping and temperature.", "While one sign of carrier conducts, the coefficient depends on how the relaxation time changes with energy, and not on its length. The second set of values has scattering in proportion to the density of states, which in doped crystals missed measurements by more, nearly always falling short, and sometimes had the wrong sign.", "The highest power factor is sought among the dopings of 10¹⁷ to 10²¹ per cm³ that give the coefficient the carriers' own sign, and leave the Fermi level within 0.5 eV of the gap.", "Doping only moves the Fermi level in the static crystal's bands, which is crude at 10²¹ per cm³. Phonon drag and polarons are left out, and whether the crystal can be so doped or so heated isn't calculated.", "The remaining notes are on the crystal's structure and ground state.", "r²SCAN+rVV10 puts Cu's and Ag's filled d levels too high, so such a compound's gap is typically 0.6 to 1.1 eV too narrow, and can close."], "caution": "Some of these results are doubtful; see the notes after them.", "values": {"net_doping_per_cm3": [1e+18, 1e+19, 1e+20, 1e+21], "seebeck_coefficient_microvolt_per_K": {"300 K": [-271, -106, -29, null], "600 K": [-363, -179, -57, null], "900 K": [-420, -230, -85, null]}, "seebeck_coefficient_with_scattering_by_density_of_states_microvolt_per_K": {"300 K": [-224, -68, -8, null], "600 K": [-308, -127, -19, null], "900 K": [-359, -170, -33, null]}, "seebeck_coefficient_by_axis_microvolt_per_K": {"best conducting": {"300 K": [-272, -106, -29, null], "600 K": [-364, -179, -57, null], "900 K": [-420, -230, -85, null]}, "second": {"300 K": [-271, -106, -29, null], "600 K": [-364, -179, -58, null], "900 K": [-420, -230, -86, null]}, "third": {"300 K": [-271, -106, -28, null], "600 K": [-362, -178, -56, null], "900 K": [-419, -228, -83, null]}}, "conductivity_over_relaxation_time_1e18_per_ohm_m_s": {"300 K": [0.15, 1.4, 11, null], "600 K": [0.14, 1.3, 10, null], "900 K": [0.13, 1.2, 9.9, null]}, "conductivity_over_relaxation_time_by_axis_1e18_per_ohm_m_s": {"best conducting": {"300 K": [0.16, 1.5, 11, null], "600 K": [0.15, 1.4, 11, null], "900 K": [0.14, 1.3, 11, null]}, "second": {"300 K": [0.15, 1.4, 10, null], "600 K": [0.14, 1.3, 10, null], "900 K": [0.13, 1.2, 9.7, null]}, "third": {"300 K": [0.15, 1.4, 9.9, null], "600 K": [0.13, 1.3, 9.7, null], "900 K": [0.12, 1.2, 9.3, null]}}, "undoped_seebeck_coefficient_microvolt_per_K": {"900 K": -673}, "undoped_seebeck_coefficient_with_scattering_by_density_of_states_microvolt_per_K": {"900 K": -873}, "undoped_seebeck_coefficient_by_axis_microvolt_per_K": {"best conducting": {"900 K": -673}, "second": {"900 K": -675}, "third": {"900 K": -671}}, "undoped_conductivity_over_relaxation_time_1e18_per_ohm_m_s": {"900 K": 0.00034}, "undoped_conductivity_over_relaxation_time_by_axis_1e18_per_ohm_m_s": {"best conducting": {"900 K": 0.00037}, "second": {"900 K": 0.00033}, "third": {"900 K": 0.00033}}, "undoped_carriers_of_each_sign_per_cm3": {"900 K": 2300000000000000.0}, "fermi_level_above_the_conduction_band_bottom_eV": {"300 K": [-0.01, 0.09, 0.36, null], "600 K": [-0.09, 0.06, 0.35, null], "900 K": [-0.18, 0.01, 0.34, null]}, "conductivity_mass_in_electron_masses": {"300 K": [0.19, 0.2, 0.27, null], "600 K": [0.2, 0.21, 0.27, null], "900 K": [0.22, 0.23, 0.28, null]}, "seebeck_mass_in_electron_masses": {"300 K": [0.17, 0.18, 0.21, null], "600 K": [0.18, 0.18, 0.21, null], "900 K": [0.19, 0.19, 0.21, null]}, "highest_power_factor_over_relaxation_time_1e10_W_per_m_K2_s": {"300 K": 1.6, "600 K": 4.5, "900 K": 8.0}, "doping_at_that_power_factor_per_cm3": {"300 K": 6e+18, "600 K": 2e+19, "900 K": 4e+19}, "seebeck_coefficient_at_that_power_factor_microvolt_per_K": {"300 K": -134, "600 K": -135, "900 K": -140}, "gap_of_these_bands_eV": 1.59}, "structure": {"cell": {"a": 6.73, "b": 7.037, "c": 10.608, "beta": 129.5}, "sites": [["Ag", "2a", 0, 0.1566, 0], ["Ag", "2a", 0.2629, 0.3293, 0.7515], ["Cd", "2a", 0.7474, 0.324, 0.2448], ["Sn", "2a", 0.4981, 0.1742, 0.4981], ["S", "2a", 0.1353, 0.3306, 0.2552], ["S", "2a", 0.3736, 0.1474, 0.9961], ["S", "2a", 0.6271, 0.3324, 0.7421], ["S", "2a", 0.8579, 0.1781, 0.5]], "relaxed_in": "r²SCAN+rVV10", "starting_structure": "a calculated one from the Open Quantum Materials Database"}, "ground_state": {"method": "r²SCAN+rVV10", "program": "dft", "energy_above_hull_meV_per_atom": 6, "magnetic_order": "none"}, "notes_on_the_results": {"notes": ["The bands are r²SCAN's, corrected by a fit to HSE06's own levels at 36 k-points. Near the edges the fit misses a point that is left out of it by about 4 meV, on average.", "The bands have a gap of 1.59 eV, against a gap of 0.91 eV in r²SCAN with spin–orbit coupling.", "Within 0.3 eV of their bottom, the conduction bands have minima at Γ (one valley).", "The sums count the calculated bands' states within 1.2 eV of the band edges, with BoltzTraP2's limit on the Fermi function's argument (fd._FD_XMAX) set to 60. For the second set, our script finds the mean squared velocity at each energy in bins of 0.005 meV, on up to eight randomly shifted k-meshes.", "BoltzTraP2 interpolated the bands from 559 k-points that symmetry leaves distinct, and misses further points near the edges by about 1 meV. The crystal's lattice planes lie up to 8.2 Å apart, so each k-point near a band edge was put on a line of 12 across the zone, at right angles to those planes. As a check, the sums were repeated with lines of half as many, and with a Fourier series that is smoother from one line to the next, each time with other random shifts. That changes the given tables of Seebeck coefficients and conductivities by 5% or less, with a coefficient's size taken as at least 86 μV/K and at most 500.", "The undoped values hang on the gap, and the coefficient above all on the assumption that electrons and holes have the same relaxation time. At 900 K they hold only for a perfect crystal, since a real one's defects can outnumber so few carriers. At 300 and 600 K so few carriers cross the gap that they aren't given.", "A null Seebeck coefficient at one doping is where the Fermi level would lie over 0.5 eV beyond the gap, which wasn't calculated."]}, "run_times": {"this_property": ["r²SCAN single point (16 atoms, 36 k-points): 19 s on 4 vCPUs (AMD EPYC).", "r²SCAN single point (16 atoms, 96 k-points): 12 s on 16 vCPUs (AMD EPYC).", "r²SCAN single point with band energies (16 atoms, 72 k-points, bands at 127 k-points): 30 s on 16 vCPUs (AMD EPYC).", "r²SCAN single point with band energies (16 atoms, 72 k-points, bands at 5 k-points): 36 s on 4 vCPUs (AMD EPYC).", "r²SCAN+SOC single point with band energies, 6 runs (16 atoms, 48 k-points): from 32 s (bands at 6 k-points) to 90 s (bands at 74 k-points) on 16 vCPUs (AMD EPYC), summing to 5.5 min.", "Gaussian-process model of a hybrid's correction to the bands, 3 runs: 2 to 3 s each on 4 vCPUs (AMD EPYC), summing to 7 s.", "HSE06+SOC single point with band energies, 4 runs (16 atoms, 12 k-points, light settings): from 1.7 min (bands at 6 k-points) to 2.5 min (bands at 9 k-points) on 32 vCPUs (AMD EPYC), summing to 8.5 min.", "r²SCAN+SOC single point with band energies, 5 runs (16 atoms, 48 k-points): from 1.8 min to 7.0 min (both of those: bands at 82 k-points) on 16 vCPUs (Intel Xeon), summing to 16 min.", "BoltzTraP2, band interpolation and Boltzmann transport, 3 runs (16 atoms, 20 bands): from 27 s to 41 s (both of those: 559 irreducible k-points) on 4 vCPUs (AMD EPYC), summing to 1.7 min.", "BoltzTraP2, band interpolation and search for valleys (16 atoms, 20 bands, 153 irreducible k-points): 11 s on 4 vCPUs (AMD EPYC).", "Together these used 11 vCPU-hours."]}}